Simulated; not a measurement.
{"formula": "SrFeP", "space_group": "P4/nmm", "property": "orbital make-up of the electronic states", "method": {"name": "r²SCAN+rVV10, with Löwdin's projections of the states", "program": "our DFT code", "known_error": "In our tests on 61 crystals, our DFT code and VASP agreed within 0.05 eV on a centre and 1 point on a share nine times in ten, but another choice of orbitals often changes a share by 10 to 60% of itself, and typically moves a centre by 0.1 eV, or by 0.3 for an early metal's d and 0.7 for a metal's p."}, "notes": ["Our DFT code projects the states on free atoms' orbitals, made orthogonal by Löwdin's method, and our own script averages over energy, so counts and shares are approximate.", "A shell's centre is the mean energy of the middle 80% of its filled states, over all its element's atoms, and its marks are the means around their 10% and 90% points. Its count includes its share of the bonds, so a formally empty shell has one too.", "Energies are from the Fermi level, and states are counted down to −12 eV, or −17 for P 3p. A shell may have gaps between its marks, so its centre is a mean and needn't be a level. Weight in a distant band can pull a mark far out, and the centre too.", "Densities of states are of both spins, and are converged to about 5%, except beside narrow peaks and in dips. Those at the Fermi level are averaged over about 0.1 eV, so beside a steep edge they take in its tail.", "The rest of the states lies in shells that aren't named, such as most elements' outer s, or in no orbital, as between the atoms. Most metals' empty p shells aren't projected on, so their neighbours' counts and shares take in part of that weight.", "The empty d shell of Sr is projected on for the shares, and not for the counts.", "The d shell of Sr is wide enough to take in part of the neighbours' states, so its weight at the Fermi level can be too high.", "The remaining notes are on the crystal's structure and ground state.", "r²SCAN puts the magnetic metals Cr, Fe and Co too low in energy beside many of their compounds, so one that has been made can seem unstable, most of all where that element is among its competing phases.", "In square sheets of Fe in tetrahedra, r²SCAN gives moments that are too large, and often a gap. Real crystals with such sheets are mostly metals, with smaller moments or, as in FeSe and LiFeAs, no magnetic order.", "r²SCAN+rVV10 can give a metal moments that are too large, or that the real one lacks, and can choose the wrong order."], "caution": "The crystal's structure or ground state is in some doubt; see the notes after the results.", "values": {"filled_shells": {"Fe 3d": {"electrons_per_atom": 6.9, "centre_eV": -2.79, "lower_mark_eV": -5.0, "upper_mark_eV": -0.8}, "P 3p": {"electrons_per_atom": 4.3, "centre_eV": -4.11, "lower_mark_eV": -5.8, "upper_mark_eV": -1.7}}, "states_at_the_fermi_level_per_eV_per_atom": 0.46, "mean_states_per_eV_per_atom_in_ranges_from_the_fermi_level": {"−1.5 to 0 eV": 0.68, "−0.3 to 0 eV": 0.47, "0 to 0.3 eV": 0.53, "0 to 1.5 eV": 0.83}, "shares_at_the_fermi_level_percent": {"Fe 3d": 48, "Sr 4d": 33, "P 3p": 7, "the rest": 12}, "states_at_the_fermi_level_per_eV_per_atom_of_its_element": {"Sr 4d": 0.46, "Fe 3d": 0.67, "P 3p": 0.098}}, "structure": {"origin_choice": 2, "cell": {"a": 3.847, "c": 9.162}, "sites": [["Sr", "2c", 0.25, 0.25, 0.2996], ["Fe", "2a", 0.75, 0.25, 0], ["P", "2c", 0.25, 0.25, 0.8617]], "relaxed_in": "r²SCAN+rVV10", "starting_structure": "a calculated one from the Alexandria database"}, "ground_state": {"method": "r²SCAN+rVV10", "program": "our DFT code", "energy_above_hull_meV_per_atom": 136, "magnetic_order": "antiferromagnetic"}, "notes_on_the_results": {"notes": ["Within 1.5 eV of the Fermi level the density of states, per eV and atom and averaged over about 0.1 eV, is highest (1.33) at −1.25 eV. It stays above half of that from −1.48 to −0.98 eV. Within 1.5 eV of the Fermi level it is lowest (0.31) at −0.40 eV.", "The remaining notes are on the crystal's structure and ground state.", "In its magnetic order, a distortion strains the crystal by up to 1.2%, which is averaged out in the structure that is given."]}, "run_times": {"this_property": ["Our DFT code, r²SCAN+rVV10 single point with density of states, 2 runs (12 atoms, 196 k-points, 1,008-point k-mesh for the density of states, spin-polarised): 91 to 96 s each on 16 vCPUs (AMD EPYC).", "Of these, the runs added for the analysis of the shells (methods run: r²SCAN+rVV10) used 24 vCPU-minutes.", "Of these, the runs added for the analysis of the Fermi level (methods run: r²SCAN+rVV10) used 26 vCPU-minutes.", "A calculation may also rest on runs that weren't added for it."]}}